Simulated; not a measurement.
{"formula": "ZnS", "space_group": "P6_3mc", "property": "piezoelectric response", "method": {"name": "r²SCAN, from the Berry phases and stresses of strained cells, the Born charges and the vibrations at Γ, at 0 K", "program": "dft", "known_error": "In our tests of r²SCAN on three crystals like wurtzite, d₃₃ was 2 to 20% from the measured one, and a soft crystal's coefficients, or those whose electrons' and atoms' parts largely cancel, can be much further off."}, "notes": ["The coefficients are the independent ones of one domain, in Voigt's notation, with x along a and y in the plane of a and b. e is for a held strain, and d for a free crystal.", "The remaining notes are on the crystal's structure and ground state.", "The gap in r²SCAN is typically 20 to 30% too narrow, by our tests."], "caution": "Some of these results are doubtful; see the notes after them.", "values": {"largest_longitudinal_e_C_per_m2": 0.16, "largest_longitudinal_d_pC_per_N": 1.6, "largest_shear_d_pC_per_N": 2.6, "size_of_hydrostatic_d_pC_per_N": 0.1, "largest_longitudinal_g_mV_m_per_N": 20.8, "largest_thickness_coupling_k2_percent": 0.2, "largest_shear_thickness_coupling_k2_percent": 0.4, "largest_clamped_film_e31f_C_per_m2": 0.14, "largest_harvesting_figure_GPa": 0.3, "e_C_per_m2": {"e15": -0.08, "e31": -0.09, "e33": 0.16}, "d_pC_per_N": {"d15": -2.6, "d31": -0.8, "d33": 1.6}, "elastic_constants_GPa": {"C11": 130, "C12": 60.2, "C13": 45.3, "C33": 147, "C44": 30.8}}, "structure": {"cell": {"a": 3.811, "c": 31.137}, "sites": [["Zn", "2a", 0, 0, 0], ["Zn", "2a", 0, 0, 0.2002], ["Zn", "2b", "1/3", "2/3", 0.1001], ["Zn", "2b", "1/3", "2/3", 0.4001], ["Zn", "2b", "1/3", "2/3", 0.8001], ["S", "2a", 0, 0, 0.0749], ["S", "2a", 0, 0, 0.2751], ["S", "2b", "1/3", "2/3", 0.1752], ["S", "2b", "1/3", "2/3", 0.475], ["S", "2b", "1/3", "2/3", 0.8751]], "relaxed_in": "r²SCAN", "starting_structure": "a measured one from the Crystallography Open Database"}, "ground_state": {"method": "r²SCAN", "program": "dft", "energy_above_hull_meV_per_atom": 0, "magnetic_order": "none"}, "notes_on_the_results": {"notes": ["The longitudinal e is largest in size along c, at +0.16 C/m². Of that, −0.76 comes from the electrons with the atoms held, and +0.92 from the atoms' shifts, which follow the vibration at 273 cm⁻¹ (67% S and 33% Zn, by kinetic energy).", "A plate's most nearly longitudinal thickness vibration has a coupling k² of up to 0.2%, with the plate's normal along c. Along it, the static permittivity with the cell held is 8.6, and the stiffness against stretching is 147 GPa. A shear thickness vibration's k² is up to 0.4%, with the normal along any direction 32° from c. Its motion is along (x, y, z) = (0.91, 0.00, −0.42) if the normal lies between x and z, with an e of 0.11 C/m² in size and a stiffness at zero field of 42.1 GPa. The static permittivity along that normal is 8.5.", "In a film that its substrate holds in the plane, the transverse coefficient e₃₁,f, which is the charge on its faces for a stretch in the plane, is up to 0.14 C/m² in size, with the film's normal along any direction 64° from c. With that normal, e₃₁,f is +0.14 C/m² for a stretch along (x, y, z) = (−0.45, 0.00, 0.90) if the normal lies between x and z, against 0.00 for one across that. Of the +0.14, −0.66 comes from the electrons with the atoms held, and +0.80 from the atoms' shifts, to which the vibration at 273 cm⁻¹ (67% S and 33% Zn, by kinetic energy) gives +0.55. The harvesting figure e₃₁,f²/ε is up to 0.3 GPa, with the normal along any direction 64° from c, where the film's relative permittivity is 8.5.", "In size, the largest longitudinal d is 1.6 pC/N, along c. The largest voltage coefficient g of a plate with electrodes on its faces, which is d over the free crystal's permittivity, both along its normal, is 20.8 mV m/N, along c. The largest shear coefficient of any cut is 2.6 pC/N in size, with the field along any direction normal to c, and the shear in a plane that contains the field. The hydrostatic coefficient, which is the polarisation that an equal pressure on all sides gives, is 0.1 pC/N in size. For a field along the polar axis, in whichever sense gives the larger result, the least of the three principal strain coefficients is −0.8 pC/N. That is no further from zero than its error of 0.8 pC/N, so its sign isn't settled.", "The electrons' and the atoms' parts largely cancel, so e and the figures that follow from it are rough."]}, "run_times": {"this_property": ["r²SCAN DFPT Γ-point phonons, permittivity and Born charges with their ground state (20 atoms, 49 k-points, 49-point k-mesh for the density and further k-points of its own for the field's response): 92 s on 16 vCPUs (AMD EPYC).", "r²SCAN single point with Berry-phase polarisation, 5 runs (20 atoms, 49 k-points): 25 to 59 s each on 4 vCPUs (AMD EPYC), summing to 3.1 min.", "Together these used 37 vCPU-minutes."]}}